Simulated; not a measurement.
{"formula": "Sc6GeAs2Te3", "space_group": "C2/m", "property": "Bader charges", "method": {"name": "r²SCAN, with Bader's analysis of the density", "program": "our DFT code", "known_error": "In our tests on over 100 crystals, our DFT code's and VASP's mean charges of an element differed by 0.01 e in the median, and by about 0.3 e at most, in perchlorates, where our DFT code's match a calculation with all the electrons."}, "notes": ["A Bader charge is not an oxidation state: in a salt it's usually smaller, and in an alloy it also counts how the atoms share the space.", "Our own script averages the atoms' charges, and gives any maximum of the density on a bond between two like atoms of a non-metal or metalloid to those atoms.", "Electrons between the atoms, as in an electride, count as an atom's unless the density has a maximum there.", "The values leave out spin–orbit coupling."], "structure": {"cell": {"a": 17.637, "b": 3.993, "c": 8.114, "beta": 104.54}, "sites": [["Sc", "4i", 0.1576, 0, 0.1008], ["Sc", "4i", 0.1743, 0, 0.5646], ["Sc", "4i", 0.4936, 0, 0.7707], ["Ge", "2a", 0, 0, 0], ["As", "4i", 0.3332, 0, 0.666], ["Te", "2c", 0, 0, 0.5], ["Te", "4i", 0.3323, 0, 0.167]], "relaxed_in": "r²SCAN", "starting_structure": "a calculated one from the Alexandria database"}, "values": {"mean_charges_e": {"Sc": 1.61, "Ge": -1.98, "As": -1.85, "Te": -1.33}, "mean_basin_volumes_Å3": {"Sc": 11.8, "Ge": 31.9, "As": 31.4, "Te": 37.0}}, "ground_state": {"method": "r²SCAN", "program": "our DFT code", "energy_above_hull_meV_per_atom": 22, "magnetic_order": "none"}, "run_times": {"this_property": ["Our DFT code, r²SCAN single point with Bader charges (12 atoms, 405 k-points): 24 s on 16 vCPUs (AMD EPYC)."]}}